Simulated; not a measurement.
{"formula": "CaMn4Si5O15", "space_group": "P-1", "property": "band gap and magnetic moments under pressure", "method": {"name": "r²SCAN+U (U = 1.7 eV on Mn), from cells of slightly less and more volume with the shape and atoms relaxed, at 0 K", "program": "dft", "known_error": "In our tests of r²SCAN on nine mostly stiff crystals without moments, the gap's dE/d ln V was on average 1.0 eV from the measured one and its dE/dP 7 meV per GPa, though a soft crystal's error per GPa can be many times that, and those tests say nothing of a magnet's slopes."}, "notes": ["The remaining notes are on the crystal's structure and ground state.", "In our tests on oxides of divalent Mn or Ni, the gap in r²SCAN with a U was mostly too narrow, by up to 1.8 eV.", "r²SCAN+U can choose the wrong magnetic order, or give one to a crystal that really has none."], "caution": "Some of these results are doubtful; see the notes after them.", "values": {"gap_slope_with_pressure_meV_per_GPa": 2.3, "gap_slope_with_log_volume_eV": -0.24, "least_direct_gap_slope_with_log_volume_eV": 0.19, "log_moment_slope_with_log_volume": 0.05, "hydrostatic_bulk_modulus_GPa": 107}, "structure": {"cell": {"a": 6.721, "b": 7.724, "c": 11.846, "alpha": 105.5, "beta": 92.39, "gamma": 93.79}, "sites": [["Ca", "2i", 0.1348, 0.0464, 0.192], ["Mn", "2i", 0.299, 0.3051, 0.4781], ["Mn", "2i", 0.3126, 0.4924, 0.7708], ["Mn", "2i", 0.3752, 0.683, 0.0552], ["Mn", "2i", 0.4671, 0.8828, 0.3517], ["Si", "2i", 0.0026, 0.7794, 0.3748], ["Si", "2i", 0.1377, 0.2705, 0.9704], ["Si", "2i", 0.2087, 0.4616, 0.2389], ["Si", "2i", 0.2533, 0.7466, 0.5896], ["Si", "2i", 0.3446, 0.9268, 0.8459], ["O", "2i", 0.0165, 0.5795, 0.2794], ["O", "2i", 0.0532, 0.7431, 0.5045], ["O", "2i", 0.0816, 0.7422, 0.0879], ["O", "2i", 0.1316, 0.3177, 0.1131], ["O", "2i", 0.1577, 0.9298, 0.352], ["O", "2i", 0.1985, 0.0563, 0.9354], ["O", "2i", 0.1994, 0.8638, 0.7222], ["O", "2i", 0.2354, 0.2017, 0.6313], ["O", "2i", 0.2467, 0.3269, 0.317], ["O", "2i", 0.3071, 0.5525, 0.6003], ["O", "2i", 0.3093, 0.4007, 0.9359], ["O", "2i", 0.3861, 0.7524, 0.8893], ["O", "2i", 0.3949, 0.6005, 0.2314], ["O", "2i", 0.4409, 0.8436, 0.5407], ["O", "2i", 0.4622, 0.9545, 0.1769]], "relaxed_in": "r²SCAN+U (U = 1.7 eV on Mn)", "starting_structure": "a measured one from the Crystallography Open Database"}, "ground_state": {"method": "r²SCAN+U", "program": "dft", "energy_above_hull_meV_per_atom": 0, "band_gap_eV": 3.36, "magnetic_order": "ferrimagnetic"}, "notes_on_the_results": {"notes": ["With 2% less and more volume (steps of 0.02 in ln V), and the shape and atoms relaxed, in the same magnetic order, the pressure changes by +2.25 and −2.05 GPa, which is a bulk modulus of 107 GPa. Each 1% of volume changes a by 0.30%, b by 0.37% and c by 0.35%, and the angles too.", "The r²SCAN+U gap changes by +5 meV when squeezed and by −5 meV when stretched, so dE/d ln V is −0.24 eV and dE/dP is 2.3 meV per GPa.", "The least direct gap changes by −4 meV when squeezed and by +4 meV when stretched, so its dE/d ln V is 0.19 eV and its dE/dP is −1.8 meV per GPa.", "The integral of the spin density's size, which is 0.79 μB per atom, changes by −0.11% when squeezed and by +0.10% when stretched, so d ln m/d ln V is 0.05.", "A slope of under 1 eV in the volume is within the method's error, so even its sign is unsure."]}, "run_times": {"this_property": ["r²SCAN+U relaxation in a fixed cell, 9 runs (50 atoms, 84 k-points, spin-polarised): from 6.5 min to 9.3 min (both of those: 6 steps) on 16 vCPUs (AMD EPYC), summing to 70 min.", "r²SCAN+U single point with band energies, 3 runs (50 atoms, 84 k-points, bands at 51 k-points, spin-polarised): 3.3 to 3.8 min each on 16 vCPUs (AMD EPYC), summing to 11 min.", "Together these used 21 vCPU-hours."]}}